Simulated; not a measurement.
{"step": "SiFI3* → SiFI2* + I*", "face": "NbSi₂(10-12)", "about": "Part of a network of reactions for the thermal atomic layer deposition of NbSi2 on itself. The slab was cut from the crystal at rev-vdW-DF2's lattice (a = 4.810, c = 6.607 Å), and is 7.6 Å thick, with its lowest 52% of atoms held and Si outermost. In rev-vdW-DF2 it had the lowest surface energy, by only 1 to 3%, of 24 endings of 6 low-index faces that aren't polar, each in its smallest cell, at chemical potentials midway between those of the film's equilibria with its two neighbouring solids. In rev-vdW-DF2's tests of this slab with Cl, CO and an adatom, a finer k-mesh than the energies' moved an energy of adsorption by up to 0.006 eV (0.5%), a wider cell (where the site was the same) by 0.01 eV (1.0%), and more held layers by 0.03 eV (2.5%), where the percentages are of those energies' mean size.", "method": "Plane-wave PAW DFT in our DFT code. rev-vdW-DF2 made the structures and vibrations, from starts that learned potentials proposed, and r²SCAN+rVV10, optB88-vdW and RPBE are single points on those structures. optB88-vdW is close kin to rev-vdW-DF2, so their agreement shows little, and RPBE has no dispersion, so it binds large fragments too weakly. A star marks what is adsorbed. Each fragment is alone in its cell on a clean face, where a film that grows is crowded and rough. Energies are electronic, with no zero-point energy unless they say so. The slab is Nb27Si60, with its lowest 45 atoms held, in a cell of 1.53 nm² by 27.5 Å, with a dipole correction. Its k-mesh is 2×2 shifted for structures and 3×3 shifted for energies, which are extrapolated from a Gaussian smearing of 0.2 eV. Each energy had a search for lower electronic states. rev-vdW-DF2's also tested for a magnet, and the other methods have spin only where it found one. Wavenumbers are with the slab held still, so by the reduced mass the stretch of a bond to one of its atoms is too low, by up to about half where that atom is much the lighter. Reactants and products are each at their lowest found, and apart, from runs that aren't among those timed here. For a metal complex that any cycle doses, a whole silane, H2, O2, O3 and N2O, that is only among the forms in which it lands from the gas. Free molecules and solids were relaxed in rev-vdW-DF2 too, in cells and meshes of their own, and each method has one cutoff for them and the slab. Atoms count as bonded within 1.22 times the sum of their covalent radii plus 0.1 Å, and hollows of different stacking aren't told apart.", "search": "The learned potential PET-MAD began 18 scans and 40 guesses with the bonds half made, and refined the lowest, which it also tried at 24 other places. Another learned potential climbed from 32 copies of the lowest tops. DFT tried 4 of the lowest paths, and a lower one may exist. Moves between sites and conformers are taken to be faster than the step. One calculator jumped between all these structures, which is the likely cause of any warning on its trajectory's energy.", "known_errors": ["Against 15 barriers of small molecules on Ru, Rh, Ir and NiAl, derived from measurements (three are those of functionals that match molecular beams, one of them RPBE), the mean absolute error was 0.41 eV (46% of the mean size) in rev-vdW-DF2, 0.50 (55%) in r²SCAN+rVV10, 0.35 (39%) in optB88-vdW and 0.16 (18%) in RPBE. On average rev-vdW-DF2 put the 7 from the gas 0.56 eV (77%) too low, the 5 splittings on the surface 0.29 eV (31%) too low and the 3 recombinations 0.28 eV (22%) too high. In rev-vdW-DF2, 29 differences between them of over 0.2 eV (0.87 on average) were 58% off, and 86% had the right sign. So rev-vdW-DF2 missed our pass mark (0.2 eV and 25%, with differences under 50% off and 85% right in sign). RPBE met it. Trends between faces are barely tested. No measured case had a halogen, a precursor or a large ligand, or was on Mo or a silicide.", "A random 162 steps were searched again on PET-MAD alone, about three times as hard and from another seed. In rev-vdW-DF2 its top was over 0.1 eV lower (about 14% of a typical barrier) in 24, and that much higher in 11. Only 10 of the lower ones were converged saddles that lead to the products, and those were at most 0.5 eV lower.", "As a test of the program alone, VASP made r²SCAN+rVV10 single points on the same structures for 1099 steps of smaller fragments without spin. Its barriers differed from our DFT code's by a mean 0.004 eV (0.6% of their mean size), and by at most 0.03."], "outcome": "The top is a saddle that was converged on DFT's forces, with a negative curvature along its mode. DFT relaxations from its two sides gave the structures before and after it. Those could stop at 0.05 eV/Å, so either may be a shelf and no true minimum.", "top_above_the_reactants_eV": {"rev-vdW-DF2": 0.16, "r²SCAN+rVV10": 0.28, "optB88-vdW": 0.17, "RPBE": 0.0, "range": "0.28 eV, 184% of their mean size (0.12 eV without RPBE)"}, "top_above_the_free_molecule_eV": {"rev-vdW-DF2": -0.6, "r²SCAN+rVV10": -0.46, "optB88-vdW": -0.65, "RPBE": 0.37, "range": "1.02 eV, 196% of their mean size (0.19 eV without RPBE)", "signs": "differ, but only by RPBE's"}, "reaction_energy_eV": {"rev-vdW-DF2": -1.64, "r²SCAN+rVV10": -1.65, "optB88-vdW": -1.52, "RPBE": -1.38, "range": "0.27 eV, 17% of their mean size (0.13 eV without RPBE)", "signs": "agree"}, "rates": {"about": "By transition-state theory, at kT/h over the highest in free energy of the top and the two sides, with no tunnelling, diffusion or count of equivalent paths. Where two fragments meet, a constant is per site, and is to be multiplied by both coverages. The adsorbate's atoms vibrate harmonically on a rigid slab, with imaginary modes and those under 50 cm⁻¹ raised to that, which understates the entropy of what is loosely bound.", "°C": [200, 300, 400], "forward": {"rev-vdW-DF2_zero_point_change_to_the_top_eV": -0.02, "rev-vdW-DF2_prefactor_over_the_top_at_300_°C_per_s": "4.6e+12", "log10_rate_constant_per_s": {"rev-vdW-DF2": [11.2, 11.5, 11.7], "r²SCAN+rVV10": [9.9, 10.4, 10.8], "optB88-vdW": [11.1, 11.4, 11.6], "RPBE": [12.9, 12.9, 12.9], "range": [3.0, 2.5, 2.1], "range_without_RPBE": [1.3, 1.1, 0.9]}}, "backward": {"rev-vdW-DF2_zero_point_change_to_the_top_eV": -0.01, "rev-vdW-DF2_prefactor_over_the_top_at_300_°C_per_s": "4.3e+12", "log10_rate_constant_per_s": {"rev-vdW-DF2": [-6.4, -3.1, -0.7], "r²SCAN+rVV10": [-7.8, -4.3, -1.7], "optB88-vdW": [-5.3, -2.2, 0.0], "RPBE": [-2.0, 0.6, 2.4], "range": [5.8, 4.9, 4.1], "range_without_RPBE": [2.5, 2.1, 1.7]}}, "from_the_gas": {"about": "Of an ideal gas that is trapped at every collision, and then either leaves or takes this step, on 15 sites a nm².", "collisions_per_site_and_s_at_10_Pa": [3900.0, 3500.0, 3300.0], "log10_chance_per_collision": {"rev-vdW-DF2": [0.0, -0.1, -0.4], "r²SCAN+rVV10": [-0.4, -0.9, -1.3], "optB88-vdW": [0.0, -0.1, -0.2], "RPBE": [-9.1, -8.2, -7.5], "range": [9.1, 8.1, 7.3], "range_without_RPBE": [0.4, 0.8, 1.1]}}}, "in_rev-vdW-DF2": {"apart": {"SiFI3*": "I to 1 Nb", "SiFI2*": "Si to 1 Nb; I to 1 Nb and 1 Si", "I*": "I to 1 Nb and 1 Si"}, "along_the_path": {"before": {"eV_against_the_top_on_the_structures_mesh": -0.06, "parting_Si2–I3_Å": 2.57, "bonded": "I to 1 Nb"}, "top": {"eV_against_the_top_on_the_structures_mesh": 0.0, "parting_Si2–I3_Å": 2.81, "bonded": "I to 1 Nb and 1 Si; I to 1 Si"}, "after": {"eV_against_the_top_on_the_structures_mesh": -1.31, "parting_Si2–I3_Å": 4.22, "bonded": "F to 1 Nb; Si to 1 Nb and 1 Si; I to 1 Nb and 1 Si"}}, "at_the_top": {"bonds_to_the_slab_Å": {"I3–Si(s)": [2.81], "I3–Nb(s)": [2.91], "I5–Si(s)": [2.97]}, "own_bonds_Å": {"F1–Si2": 1.62, "Si2–I3": 2.81, "Si2–I4": 2.5, "Si2–I5": 2.6}, "bader_charge_e": -0.35, "bader_charges_e": {"F1": -0.87, "Si2": 1.49, "I3": -0.25, "I4": -0.39, "I5": -0.33}, "work_function_eV": {"clean": 4.98, "with_it": 4.9}, "d_band_centre_of_the_bonded_atoms_when_clean_eV": 0.64, "largest_move_of_a_slab_atom_Å": 0.23, "wavenumbers_cm-1": "21i 12 21 26 43 45 65 71 77 114 152 176 279 368 787", "structure_Å": "F1 0.00 0.00 2.74; Si2 -0.88 -1.11 3.53; I3 -3.27 -1.37 2.07; I4 -0.40 -0.80 5.96; I5 0.25 -3.32 2.76; Nb(s) -2.41 -1.10 -0.69; Si(s) -4.81 -2.33 -0.08; Si(s) -0.62 -2.84 -0.04"}}, "notes": ["SiFI3* is taken as it lands from the gas, with no full bond from its Si to the slab. A form with one may be much lower, and may be the one in which it lands on another face.", "In RPBE the reactant lies above the free molecule at this structure, so that method's rates here mean little."], "run_times": ["a search for a fragment's poses with the learned potential PET-MAD (92 atoms): 660 s on 16 vCPUs (AMD EPYC).", "a search for a step's saddles with the learned potential PET-MAD (92 atoms): 1,621 s on 16 vCPUs (Intel Xeon).", "rev-vdW-DF2 search for a saddle and its ends in our DFT code, with the learned potential PET-MAD choosing the steps, 2 runs (92 atoms): 437 to 2,578 s each on 16 vCPUs (AMD EPYC).", "rev-vdW-DF2 relaxation of a slab in our DFT code (87 atoms): 33 s on 16 vCPUs (AMD EPYC).", "rev-vdW-DF2 single point on a slab in our DFT code, with a search for lower electronic states, 3 runs (87 to 92 atoms): 26 to 649 s each on 16 vCPUs (AMD EPYC, Intel Xeon).", "r²SCAN+rVV10 single point on a slab in our DFT code, with a search for lower electronic states, 2 runs (87 to 92 atoms): 140 to 167 s each on 16 vCPUs (AMD EPYC).", "optB88-vdW single point on a slab in our DFT code, with a search for lower electronic states, 2 runs (87 to 92 atoms): 60 to 63 s each on 16 vCPUs (AMD EPYC).", "RPBE single point on a slab in our DFT code, with a search for lower electronic states, 2 runs (87 to 92 atoms): 36 to 49 s each on 16 vCPUs (AMD EPYC).", "searches for saddles and their ends with a learned potential, and not DFT (92 atoms): 19 s on one shared H100.", "rev-vdW-DF2 force constants of an adsorbate by finite differences in our DFT code (92 atoms): 408 s on 16 vCPUs (AMD EPYC)."]}